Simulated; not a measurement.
{"formula": "Mg2MnSc2S6", "space_group": "C2/m", "property": "band gap and magnetic moments under pressure", "method": {"name": "r²SCAN, from cells of slightly less and more volume with the shape and atoms relaxed, at 0 K", "program": "dft", "known_error": "In our tests of r²SCAN on nine mostly stiff crystals without moments, the gap's dE/d ln V was on average 1.0 eV from the measured one and its dE/dP 7 meV per GPa, though a soft crystal's error per GPa can be many times that, and those tests say nothing of a magnet's slopes."}, "notes": ["The remaining notes are on the crystal's structure and ground state.", "r²SCAN can choose the wrong magnetic order, or give one to a crystal that really has none."], "caution": "The crystal's structure or ground state is in some doubt; see the notes after the results.", "structure": {"cell": {"a": 6.343, "b": 11.169, "c": 6.373, "beta": 108.97}, "sites": [["Mg", "4g", 0, 0.1665, 0], ["Mn", "2c", 0, 0, 0.5], ["Sc", "4h", 0, 0.3358, 0.5], ["S", "4i", 0.2423, 0, 0.2586], ["S", "8j", 0.2454, 0.1741, 0.7448]], "relaxed_in": "r²SCAN", "starting_structure": "a calculated one from the Alexandria database"}, "values": {"gap_slope_with_pressure_meV_per_GPa": -42.9, "gap_slope_with_log_volume_eV": 2.85, "least_direct_gap_slope_with_log_volume_eV": 3.08, "log_moment_slope_with_log_volume": 0.06, "hydrostatic_bulk_modulus_GPa": 66.6}, "ground_state": {"method": "r²SCAN", "program": "dft", "energy_above_hull_meV_per_atom": 30, "band_gap_eV": 1.34, "magnetic_order": "antiferromagnetic"}, "notes_on_the_results": {"notes": ["With 2% less and more volume (steps of 0.02 in ln V), and the shape and atoms relaxed, in the same magnetic order, the pressure changes by +1.39 and −1.27 GPa, which is a bulk modulus of 66.6 GPa. Each 1% of volume changes a by 0.27%, b by 0.40% and c by 0.31%, and the angles too.", "The r²SCAN gap changes by −57 meV when squeezed and by +57 meV when stretched, so dE/d ln V is 2.85 eV and dE/dP is −42.9 meV per GPa.", "The least direct gap changes by −62 meV when squeezed and by +61 meV when stretched, so its dE/d ln V is 3.08 eV and its dE/dP is −46.2 meV per GPa.", "The integral of the spin density's size, which is 0.45 μB per atom, changes by −0.12% when squeezed and by +0.12% when stretched, so d ln m/d ln V is 0.06.", "The remaining notes are on the crystal's structure and ground state.", "Without a U, the gap in r²SCAN of a compound with moments on an open d shell can be several times too narrow."]}, "run_times": {"this_property": ["r²SCAN relaxation in a fixed cell, 9 runs (22 atoms, 108 k-points, spin-polarised): from 34 s (2 steps) to 57 s (5 steps) on 16 vCPUs (AMD EPYC), summing to 6.6 min.", "r²SCAN single point with band energies, 3 runs (22 atoms, 108 k-points, bands at 45 k-points, spin-polarised): 34 to 39 s each on 16 vCPUs (AMD EPYC), summing to 1.8 min.", "Together these used 2.2 vCPU-hours."]}}